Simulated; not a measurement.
{"formula": "Sc2CoPtGa4", "space_group": "Amm2", "property": "orbital make-up of the electronic states", "method": {"name": "r²SCAN, with Löwdin's projections of the states", "program": "our DFT code", "known_error": "In our tests on 61 crystals, our DFT code and VASP agreed within 0.05 eV on a centre and 1 point on a share nine times in ten, but another choice of orbitals often changes a share by 10 to 60% of itself, and typically moves a centre by 0.1 eV, or by 0.3 for an early metal's d and 0.7 for a metal's p."}, "notes": ["Our DFT code projects the states on free atoms' orbitals, made orthogonal by Löwdin's method, and our own script averages over energy, so counts and shares are approximate.", "A shell's centre is the mean energy of the middle 80% of its filled states, over all its element's atoms, and its marks are the means around their 10% and 90% points. Its count includes its share of the bonds, so a formally empty shell has one too.", "Energies are from the Fermi level, and states are counted down to −12 eV, or −17 for Sc 3d, Ga 4s and Ga 4p. A shell may have gaps between its marks, so its centre is a mean and needn't be a level. Weight in a distant band can pull a mark far out, and the centre too.", "Densities of states are of both spins, and are converged to about 5%, except beside narrow peaks and in dips. Those at the Fermi level are averaged over about 0.1 eV, so beside a steep edge they take in its tail.", "The rest of the states lies in shells that aren't named, such as most elements' outer s, or in no orbital, as between the atoms. Most metals' empty p shells aren't projected on, so their neighbours' counts and shares take in part of that weight.", "The d shell of Sc is wide enough to take in part of the neighbours' states, so its weight in the filled states and at the Fermi level can be too high.", "These states are calculated without spin–orbit coupling, which would split Pt 5d.", "The remaining notes are on the crystal's structure and ground state.", "r²SCAN puts the magnetic metals Cr, Fe and Co too low in energy beside many of their compounds, so one that has been made can seem unstable, most of all where that element is among its competing phases."], "caution": "The crystal's structure or ground state is in some doubt; see the notes after the results.", "values": {"filled_shells": {"Sc 3d": {"electrons_per_atom": 1.8, "centre_eV": -2.06, "lower_mark_eV": -6.2, "upper_mark_eV": -0.2}, "Co 3d": {"electrons_per_atom": 8.0, "centre_eV": -1.41, "lower_mark_eV": -2.7, "upper_mark_eV": -0.5}, "Pt 5d": {"electrons_per_atom": 8.9, "centre_eV": -4.09, "lower_mark_eV": -5.7, "upper_mark_eV": -2.2}, "Ga 4s": {"electrons_per_atom": 1.1, "centre_eV": -6.86, "lower_mark_eV": -9.6, "upper_mark_eV": -2.3}, "Ga 4p": {"electrons_per_atom": 2.4, "centre_eV": -3.32, "lower_mark_eV": -7.7, "upper_mark_eV": -0.6}}, "states_at_the_fermi_level_per_eV_per_atom": 0.51, "mean_states_per_eV_per_atom_in_ranges_from_the_fermi_level": {"−1.5 to 0 eV": 0.81, "−0.3 to 0 eV": 0.62, "0 to 0.3 eV": 0.46, "0 to 1.5 eV": 0.39}, "shares_at_the_fermi_level_percent": {"Sc 3d": 34, "Co 3d": 27, "Ga 4p": 26, "Pt 5d": 4, "Ga 4s": 2, "the rest": 5}, "states_at_the_fermi_level_per_eV_per_atom_of_its_element": {"Sc 3d": 0.69, "Co 3d": 1.12, "Pt 5d": 0.18, "Ga 4s": 0.023, "Ga 4p": 0.27}}, "structure": {"cell": {"a": 6.539, "b": 4.117, "c": 9.606}, "sites": [["Sc", "2a", 0, 0, 0], ["Sc", "2b", 0.5, 0, 0.1549], ["Co", "2a", 0, 0, 0.2765], ["Pt", "2b", 0.5, 0, 0.8685], ["Ga", "4c", 0.191, 0, 0.7073], ["Ga", "4c", 0.2879, 0, 0.4367]], "relaxed_in": "r²SCAN", "starting_structure": "a calculated one from the Open Quantum Materials Database"}, "ground_state": {"method": "r²SCAN", "program": "our DFT code", "energy_above_hull_meV_per_atom": 43, "magnetic_order": "antiferromagnetic"}, "notes_on_the_results": {"notes": ["Within 1.5 eV of the Fermi level the density of states, per eV and atom and averaged over about 0.1 eV, is highest (1.00) at −1.40 eV. It stays above half of that from −2.93 to +0.03 eV, which reaches beyond those 1.5 eV. Within 1.5 eV of the Fermi level it is lowest (0.19) at +0.90 eV.", "The remaining notes are on the crystal's structure and ground state.", "Only some starts reach its moments, and DFT often gives such a metal moments that the real one lacks, so this one's may not be real."]}, "run_times": {"this_property": ["Our DFT code, r²SCAN single point with density of states (16 atoms, 216 k-points, 1,120-point k-mesh for the density of states, spin-polarised): 2.8 min on 16 vCPUs (AMD EPYC)."]}}